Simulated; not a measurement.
{"formula": "MnPd2Au", "space_group": "P4/mmm", "property": "magnetocrystalline anisotropy and orbital moments", "method": {"name": "r²SCAN with spin–orbit coupling, in the projected form, by second variation, summed by tetrahedra", "program": "dft", "known_error": "On 20 ferromagnetic metals in our tests, given their measured structures and orders, it had the measured easy direction for 16 and the anisotropy constant within a factor of two for 10, but another order can reverse its sign. r²SCAN has no unique form for spins that can tilt. On 60 random magnets with small cells, in the DFT code but with smearing, older PAW data and coarser k-meshes, the spin–orbit part in its multicollinear form, which we trust less, differed from the projected form's by a median of 21%, and had the other sign for 6. In the projected form, second variation came within 10% of self-consistent runs for 56 of the 58 of those that had both."}, "notes": ["The anisotropy field is 2K/M, the magnetic hardness is √(K/μ₀M²), and the bound on the energy product is for a coercivity as large as that field.", "The anisotropy is for 0 K, and includes the dipolar energy. We haven't tested the orbital moments against measurements.", "The remaining notes are on the crystal's structure and ground state.", "r²SCAN can give a metal moments that are too large, or that the real one lacks, and can choose the wrong order."], "caution": "Some of these results are doubtful; see the notes after them.", "structure": {"cell": {"a": 4.009, "c": 3.852}, "sites": [["Mn", "1a", 0, 0, 0], ["Pd", "2e", 0, 0.5, 0.5], ["Au", "1c", 0.5, 0.5, 0]], "relaxed_in": "r²SCAN", "starting_structure": "a calculated one from the Alexandria database"}, "values": {"anisotropy_constant_MJ_per_m3": 0.19, "anisotropy_energy_meV_per_magnetic_atom": 0.073, "easy_axis": "c", "direction_is_clear_of_the_k_point_error": true, "anisotropy_field_T": 0.55, "magnetic_hardness_parameter": 0.57, "bound_on_the_energy_product_kJ_per_m3": 145, "spin_magnetisation_T": 0.85, "orbital_moments_μB": {"spins along c": {"Mn": 0.006, "Pd": 0.008, "Au": 0.014}, "spins along [110]": {"Mn": 0.011, "Pd": 0.004, "Au": 0.016}}}, "ground_state": {"method": "r²SCAN", "program": "dft", "energy_above_hull_meV_per_atom": 0, "magnetic_order": "ferromagnetic"}, "notes_on_the_results": {"notes": ["Spin–orbit coupling is added to the collinear state by second variation. In r²SCAN the spin moments within atomic spheres are Mn 4.24, Pd 0.12, Au 0.04 μB.", "The easy axis is c. Spins at right angles to it, along [110], cost 0.073 meV per magnetic atom more, so K = 0.188 MJ/m³, to within about 0.059 from the k-points and how they are summed.", "In meV per magnetic atom, the energy along [110] less that along c is made of +0.108 from spin–orbit coupling in second variation with smearing, −0.045 from removing the smearing and +0.010 from the dipolar fields between the atoms (without a sample's shape). Half the change in each element's spin–orbit energy is Mn −0.007, Pd −0.133, Au +0.211. That splits what two elements cause together equally between them, and would add up to the first part if second order were exact. Here the shares add up to +0.071, which is far from it, so they are at best a rough guide to which element causes the anisotropy.", "Orbital moments are means over a site's atoms, projected on orthogonalised (Löwdin) atomic orbitals, in second variation, and positive where parallel to the atom's spin.", "The elements' parts nearly cancel, so second variation may be far off a self-consistent result.", "The dipolar part is summed over the spin density of the run without spin–orbit coupling. It leaves out each atom's field on itself, taking an atom to be all the points that lie nearest to it. With touching spheres as the atoms, it would be +0.009 meV per magnetic atom, in place of +0.010.", "In its projected form, r²SCAN sees the spin density only along the direction that is being tested, so a tilt of the spins away from that direction has no exchange field.", "The finest k-mesh has 5,488 points. The directions' energies are summed on it by tetrahedra, which have no smearing but converge more slowly with the k-mesh. The density, the spin and orbital moments and the elements' shares have a Gaussian smearing of 0.1 eV. The PAW data and the cutoff, of 528 eV, are the defaults of the DFT code."]}, "run_times": {"this_property": ["r²SCAN single point (4 atoms, 686 k-points, spin-polarised): 16 s on 4 vCPUs (Intel Xeon).", "NumPy and SciPy, dipolar sum over the spin density: 2 s on 4 vCPUs (Intel Xeon).", "r²SCAN single point with force-theorem magnetic anisotropy, continued from the converged state (4 atoms, 686 k-points, 5,488-point k-mesh for the non-self-consistent bands, spin-polarised): 1.8 min on 4 vCPUs (Intel Xeon).", "Together these used 8.2 vCPU-minutes."]}}